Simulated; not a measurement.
{"formula": "Sc3Ta2NbC6", "space_group": "C2/m", "property": "electric field gradients and quadrupole couplings", "method": {"name": "r²SCAN", "program": "dft", "known_error": "In our tests on 74 crystals, 83 quadrupole couplings of various elements lay typically 10% from the measured ones, and within 25% four times in five, though small ones can be far off."}, "notes": ["The gradients are for atoms at rest. Vzz is the tensor's principal value of largest size. A coupling is the size of eQVzz/h, for the isotope's tabulated quadrupole moment Q (Stone, IAEA, INDC(NDS)-0833, 2021). A site's number counts its element's sites in the structure's order.", "Spin–orbit coupling is left out, which can move the gradients at and beside Ta. In our tests it moved some heavy elements' by next to nothing, and Bi's in Bi₂Se₃ by over half."], "caution": "Some of these results are doubtful; see the notes after them.", "values": {"sites": {"Sc1": {"Vzz_1e21_V_per_m2": 0.42, "asymmetry": 0.22, "isotope": "45Sc", "quadrupole_coupling_size_MHz": 2.22, "highest_NQR_line_MHz": 0.472}, "Sc2": {"Vzz_1e21_V_per_m2": 0.41, "asymmetry": 0.2, "isotope": "45Sc", "quadrupole_coupling_size_MHz": 2.18, "highest_NQR_line_MHz": 0.465}, "Ta": {"Vzz_1e21_V_per_m2": -7.68, "asymmetry": 0.02, "isotope": "181Ta", "quadrupole_coupling_size_MHz": 589, "highest_NQR_line_MHz": 126}, "Nb": {"Vzz_1e21_V_per_m2": -3.0, "asymmetry": 0.04, "Vzz_axis": "at 56° to its shortest bond (to C)", "isotope": "93Nb", "quadrupole_coupling_size_MHz": 23.2, "highest_NQR_line_MHz": 3.87}, "C1": {"Vzz_1e21_V_per_m2": -0.08, "asymmetry": 0.98}, "C2": {"Vzz_1e21_V_per_m2": 0.08, "asymmetry": 0.91}}}, "structure": {"cell": {"a": 5.536, "b": 9.59, "c": 5.612, "beta": 109.24}, "sites": [["Sc", "2a", 0, 0, 0], ["Sc", "4g", 0, 0.3337, 0], ["Ta", "4h", 0, 0.1667, 0.5], ["Nb", "2d", 0, 0.5, 0.5], ["C", "4i", 0.2435, 0, 0.7345], ["C", "8j", 0.2455, 0.3327, 0.7344]], "relaxed_in": "r²SCAN", "starting_structure": "a calculated one from the Alexandria database"}, "ground_state": {"method": "r²SCAN", "program": "dft", "energy_above_hull_meV_per_atom": 1, "magnetic_order": "none"}, "notes_on_the_results": {"notes": ["By Löwdin's projections, Nb's d orbitals hold 3.79 electrons, and dxy + dx²−y² − (dxz + dyz)/2 − dz² is −0.03, with z along the axis of Vzz. These counts move charge from anions to cations, so they compare only between sites with like neighbours, and to about 0.03 electron. A positive imbalance makes Vzz more positive, but uneven p orbitals, which aren't counted, often outweigh it.", "At Sc1, Sc2, Ta, C1 and C2, a coarser mesh of k-points may change the gradient by up to a quarter, or by 0.04 × 10²¹ V/m² where it is small.", "Where the asymmetry is near 1, Vzz's sign and axis say little."]}, "run_times": {"this_property": ["r²SCAN single point with electric field gradients, 2 runs (12 atoms): 9 s (648 k-points) and 18 s (1,440 k-points) on 16 vCPUs (AMD EPYC).", "r²SCAN single point (12 atoms, 648 k-points): 15 s on 16 vCPUs (AMD EPYC).", "Together these used 11 vCPU-minutes."]}}